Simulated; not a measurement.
{"defect": "a vacancy of O", "passivant": "F", "place": "0.9 Å into the amorphous SiO₂ from interface 1, the Si face, (0001), of 4H-SiC under nitrided SiO₂", "stack": "nitrided SiO₂ on the polar faces of 4H-SiC", "series": ["the passivants of one O vacancy (at O268, a vacancy of O) in a stack of nitrided SiO₂ on the polar faces of 4H-SiC, by the passivant"], "model": "The clean cell has 283 atoms and is 11.1 × 11.1 Å in the plane. It repeats 15 Å of 4H-SiC and 12 Å of amorphous SiO₂, with no vacuum. In the plane the 4H-SiC has r²SCAN's lattice constant (a = 3.078 Å). The film is one small, fully bonded network of about 2.3 g/cm³, which stands in for the glass. It has five N atoms near interface 1, but its band edges and permittivity are taken as the pure oxide's. Interface 1 has six Si–O and five Si–N bonds to the film, with one C adatom on three Si. Interface 2 has three C–Si and three C–O bonds to the film, with eight threefold N atoms in place of C. The cell is one of 48 networks that were annealed by switching bonds under a model of springs, with three H atoms on chosen sorts of site. The learned potential PET-MAD relaxed the lowest, and r²SCAN chose among eight for a low energy, a clean gap, a small field in the channel and a usual density. The cell was aged until 47 anneals and pushes with PET-MAD proposed nothing that r²SCAN put 0.01 eV lower. r²SCAN then relaxed its atoms and its period. A real interface has many local structures, and this is only one.", "method": "Plane-wave PAW DFT in our DFT code, with waves that fade out about a cutoff of 510 eV and end at 561, the one k-point (¼, ¼, ¼) and 0.01 eV of Gaussian smearing. The meta-GGA r²SCAN and the screened hybrid HSE06 each relaxed all the atoms, at a fixed lattice. The learned potential PET-MAD, which knows no charge, relaxed 48 starts of the bare defect and 48 with the passivant, and proposed their forms. Rough neutral single points, and then the relaxed states' orbitals, suggested which charges could be stable with the Fermi level between about -1.6 and 4.7 eV on HSE06's scale below. No charge past ±4 was tried, nor past ±2 in a cell that differs from the clean one only by an O atom or an added H. r²SCAN relaxed the likeliest forms, and any that were built by rule, with the charge +2, +1 or 0 when bare and +1, 0 or −1 with the passivant. In each charge that the bare defect or the passivated one held, it also relaxed any new form among the lowest two that another learned potential found from those forms and 32 or more distortions. For the bare and the passivated defect that search had two rounds, whose starts and forms are counted together, repeats included. The second had more and other distortions, and handed up to twice as many forms to r²SCAN. HSE06 relaxed the lowest of them, and further starts. Each charge's lowest state was then solved again with a free spin and a search for lower electronic states. A charge counts only if it stays at the defect, and its periodic images are removed by this study's own solution of Komsa and Pasquarello's model for layered dielectrics. The single points are only of the charges that HSE06 holds. So small a cell can't show a shallow level. A layer's band edges are calculated apart, in the same functional on a k-mesh, and lined up by the potential at its inner atoms. They are the bulk material's, and lack a thin layer's confinement, though a monolayer's are those of the lone sheet. A crystal's have r²SCAN's shift from spin–orbit coupling, which nothing else has, and a glass's lie in the tails of its bands. No energy has vibrations or temperature.", "known_errors": "Against 10 measured activation energies of H₂'s reaction with dangling bonds and of the H's loss, with zero-point terms, HSE06 was 0.35 eV off on average (16% of their size). That missed our marks, but beat predicting no change between like cases. The others' mean misses were: HISS 0.36 eV (17%), r²SCAN 0.39 eV (18%). At the Si and Ge of a channel, its barriers counted from H₂ in the gas were on average 0.33 eV too low (21%), and its energies to free an H atom 0.48 eV too high (18%). Some of the measured barriers count from H₂ dissolved in the oxide, which could move that first error by 0.1 eV (6%) either way. Those are all in Si, SiGe, SiC or SiO₂, and no other material's, passivant's or step's energy was checked. r²SCAN's anharmonic X–H stretches were on average 2.6% from 12 measured ones, some of them on free surfaces. That failed our check, as it did no better between like cases than predicting no change. Against 10 measured levels of dangling bonds at Si and SiC under SiO₂, HSE06 was 0.58 eV off on average (28% of the gap). That failed our check, as it did no better between like cases than predicting no change. On Si its +1/0 levels were on average 0.31 eV too low (28%), and its 0/−1 levels 0.13 eV too high (12%). On SiC those of a C adatom over a second-layer C, which may not be the measured centre, were 2.01 eV too high (62%). On the hollow site, which was tried afterwards, its +1/0 level was 0.43 eV too low (13%), and its 0/−1 level 0.92 eV too high (28%). Against 46 measured levels of main-group defects in bulk crystals, placed in the middle of such stacks' channels, HSE06 gave a value for 43, and was 0.13 eV off on average (7% of the gap). That missed our marks, but beat predicting no change between like cases. Against 24 measured levels of transition metals placed likewise, HSE06 was 0.18 eV off on average (13% of the gap). That passed our check. Against 9 measured levels in insulators, which are less surely assigned, HSE06 gave a value for 7, and was 0.54 eV off on average (8% of the insulator's calculated gap), mostly too low. That missed our marks, but beat predicting no change between like cases. Against 36 measured valence offsets at insulators, HSE06 was 0.73 eV off on average (36% of their size), mostly too low. That missed our marks, but beat predicting no change between like cases. HSE06's isotropic hyperfine couplings were a median of 22% from 9 measured ones. That missed our marks, but beat predicting no change between like cases. A 4×4 k-mesh moved r²SCAN's formation energies of seven defects by up to 0.03 eV (about 1%) in a stack on Si that is 12 Å wide, and a Si vacancy's by 0.18 eV (about 5%) in one of 11 Å. The search for forms had one round unless the method says two, and it can miss a lower one, above all in a glass. After one round, a harder search put some charge over 0.1 eV lower in r²SCAN in 18 of 70 random defects, by 0.55 eV on average (19% of those formation energies) and up to 1.3. After two, a third round did so in 8 of 50 others, by 0.47 eV on average (23% of those formation energies) and up to 1.0. A state with fewer than two unpaired electrons had our DFT code's light search for lower electronic states, and its standard one lowered none of 180 such states. In 139 defects, VASP's r²SCAN levels on the same structures differed by 0.02 eV on average (0.8% of the first layer's HSE06 gap). In 73 cases drawn at random, a wider search from another seed found a passivated form over 0.1 eV lower in r²SCAN for 21, by up to 3.44 eV (74% of its binding energy). In 69 cases, VASP's r²SCAN binding energy on the same structures differed by 0.03 eV on average (0.5%).", "notes": ["The lone interstitial: In HSE06's charge −1 it brings the new bond Si216–F284.", "Bare: The defect may have further levels in its own layer's wider gap, since a charge whose orbital lies in the bands of 4H-SiC can't be kept on it here.", "With the passivant: In charge −1 the atoms ended in different forms in HSE06 and r²SCAN, so part of their difference is one of structure.", "With the passivant: The defect may have further levels in its own layer's wider gap, since a charge whose orbital lies in the bands of 4H-SiC can't be kept on it here."], "conventions": "Edges, levels and orbitals count from each functional's own valence edge of 4H-SiC, where that layer comes nearest to the bare defect, though a lone interstitial inside that layer counts from the edge at its own place. A built-in field makes that edge vary with depth, which moves any energy that changes the charge. A binding energy is what it takes to remove the passivant, and a reaction energy is negative where passivation gives energy off. An energy at an edge or at mid-gap has the Fermi level there in 4H-SiC, and each defect in its lowest held charge. Atoms keep their numbers in the clean stack, added ones follow those, and z runs across the layers. Each near atom is at its periodic image nearest the defect, so a bond may cross the cell's edge. An IAO charge is an atom's charge in our DFT code's intrinsic atomic orbitals.", "band_edges_eV": {"HSE06": {"4H-SiC": {"valence": 0.0, "conduction": 3.13}, "amorphous SiO₂": {"valence": -2.55, "conduction": 4.92}}, "HISS": {"4H-SiC": {"valence": 0.0, "conduction": 3.67}, "amorphous SiO₂": {"valence": -2.93, "conduction": 5.61}}, "TASK": {"4H-SiC": {"valence": 0.0, "conduction": 2.96}, "amorphous SiO₂": {"valence": -2.39, "conduction": 6.11}}, "r²SCAN": {"4H-SiC": {"valence": 0.0, "conduction": 2.6}, "amorphous SiO₂": {"valence": -2.12, "conduction": 4.25}}, "G₀W₀ from HSE06, in the bulk crystal, on HSE06's scale, with no like correction to the defect's levels": {"known_error": "G₀W₀'s edges aren't shown to be better than the hybrids'. It has no vertex terms or vibrations, its gap of Si is 1.41 eV, or 26% over the 1.12 measured at room temperature, and a start from r²SCAN made seven crystals' gaps 6 to 15% narrower.", "4H-SiC": {"valence": -0.68, "conduction": 3.01}}}, "binding_energy_eV": {"against a free F atom": {"with both in charge +1": {"HSE06": 6.66, "HISS": 6.92, "r²SCAN": 6.8}, "with both in charge 0": {"HSE06": 4.35, "HISS": 4.6, "r²SCAN": 4.73}, "at the valence edge": {"HSE06": 6.2, "HISS": 6.12, "r²SCAN": 6.54}, "at mid-gap": {"HSE06": 5.12, "HISS": 5.43, "r²SCAN": 5.24}, "at the conduction edge": {"HSE06": 4.73, "HISS": 4.95, "r²SCAN": 4.93}}, "against interstitial F, as found at one place 5.3 Å into the amorphous SiO₂": {"at the valence edge, where HSE06 gives that the charge −1": {"HSE06": 5.05, "r²SCAN": 4.7}, "at mid-gap, where HSE06 gives that the charge −1": {"HSE06": 2.4, "r²SCAN": 2.09}, "at the conduction edge, where HSE06 gives that the charge −1": {"HSE06": 0.44, "r²SCAN": 0.49}}}, "reaction_energy_at_mid-gap_eV": {"exchanging atoms with F₂ molecules": {"HSE06": -4.35, "HISS": -4.78, "r²SCAN": -4.38}, "from HF, giving off 1/2 H₂": {"HSE06": -1.44, "HISS": -1.74, "r²SCAN": -1.57}}, "effect on the gap of 4H-SiC": {"bare, it has a deep level in the gap; with the passivant, it has a deep level in the gap": ["HSE06", "HISS"], "bare, it is neutral across the gap; with the passivant, it has a deep level in the gap": ["TASK", "r²SCAN"]}, "lowest_held_charges_as_the_Fermi_level_rises_through_that_gap": {"bare": {"HSE06": ["+2", "0"], "HISS": ["+2", "0"], "TASK": ["0"], "r²SCAN": ["0"]}, "passivated": {"HSE06": ["+1", "0", "−1"], "HISS": ["+1", "0", "−1"], "TASK": ["+1", "0", "−1"], "r²SCAN": ["+1", "0", "−1"]}}, "charge_transition_levels_eV": {"bare": {"+2/+1, which are never the lowest together in HSE06": {"HSE06": 0.46, "HISS": 0.8, "TASK": -0.06, "r²SCAN": 0.01}, "+2/0": {"HSE06": 0.25, "HISS": 0.57, "TASK": -0.24, "r²SCAN": -0.13}, "+1/0, which are never the lowest together in HSE06": {"HSE06": 0.03, "HISS": 0.34, "TASK": -0.41, "r²SCAN": -0.26}}, "passivated": {"+1/0": {"HSE06": 2.34, "HISS": 2.67, "TASK": 2.11, "r²SCAN": 1.81}, "0/−1": {"HSE06": 2.75, "HISS": 3.32, "TASK": 2.26, "r²SCAN": 2.4}}}, "agreement_of_the_functionals": {"spread_of_the_binding_energy_at_mid-gap": "0.31 eV, or 6% of HSE06's binding energy", "all_give_the_reaction_with_the_elements_one_sign": true}, "bare_at_mid-gap_in_HSE06": [{"charge": "0", "net_spin_moment_mu_B": 0, "atoms": [{"atom": "Si199", "bonds_angstrom": {"O266": 1.612, "O251": 1.662, "N188": 1.749, "Si175": 2.449}, "bond_angles_degrees": [94.5, 98.9, 103.6, 109.7, 111.4, 136.8], "iao_charge": 1.33, "iao_charge_in_the_clean_stack": 1.74}, {"atom": "Si175", "bonds_angstrom": {"C159": 1.891, "C160": 1.903, "C157": 1.904, "Si199": 2.449}, "bond_angles_degrees": [92.0, 95.1, 103.2, 108.6, 112.3, 144.2], "iao_charge": 0.7, "iao_charge_in_the_clean_stack": 1.27}], "distances_across_the_defect_angstrom": {"Si199–Si175": 2.45}, "new_bonds_angstrom": {"Si175–Si199": 2.45}, "largest_move_of_a_host_atom_angstrom": {"within 5 Å": 0.31, "beyond": 0.21}, "included_correction_for_periodic_images_eV": 0.0}], "passivated_in_HSE06": [{"charge": "+1", "net_spin_moment_mu_B": 0, "atoms": [{"atom": "F284", "bonds_angstrom": {"Si199": 1.764, "Si175": 1.816}, "bond_angles_degrees": [118.7], "iao_charge": -0.45}, {"atom": "Si199", "bonds_angstrom": {"O266": 1.56, "O251": 1.604, "N188": 1.679, "F284": 1.764}, "bond_angles_degrees": [98.2, 100.9, 104.0, 112.7, 116.9, 119.8], "iao_charge": 1.78, "iao_charge_in_the_clean_stack": 1.74}, {"atom": "Si175", "bonds_angstrom": {"F284": 1.816, "C160": 1.816, "C159": 1.831, "C157": 1.845}, "bond_angles_degrees": [99.9, 101.6, 109.8, 110.5, 116.3, 116.8], "iao_charge": 1.25, "iao_charge_in_the_clean_stack": 1.27}], "distances_across_the_defect_angstrom": {"Si199–Si175": 3.08}, "new_bonds_angstrom": {"Si175–F284": 1.82, "Si199–F284": 1.76}, "largest_move_of_a_host_atom_angstrom": {"within 5 Å": 0.19, "beyond": 0.03}, "included_correction_for_periodic_images_eV": 0.12, "near_atoms_angstrom": {"Si199": [-0.05, 0.32, -0.09], "O251": [1.08, -0.6, -0.76], "O266": [0.01, 0.62, 1.45], "N188": [-1.62, 0.13, -0.65], "F284": [0.47, 1.87, -0.75], "Si180": [1.33, -0.83, -2.41], "Si201": [-0.28, 0.11, 2.97], "O273": [2.31, -1.66, 1.48], "H183": [-0.76, -3.1, -0.88], "Si175": [0.5, 2.08, -2.55], "O272": [-1.44, -1.02, 2.97], "C159": [1.83, 0.89, -2.98], "C157": [-1.22, 1.6, -3.01], "N187": [-2.5, 2.83, -0.57], "O263": [-1.5, -3.69, 2.36], "Si214": [-1.93, -2.53, 3.41], "O226": [0.75, -4.59, 1.41], "C160": [1.0, 3.77, -2.97], "O232": [0.08, 5.16, -0.79]}}, {"charge": "0", "net_spin_moment_mu_B": 1, "atoms": [{"atom": "F284", "bonds_angstrom": {"Si199": 1.579}, "iao_charge": -0.54}, {"atom": "Si199", "bonds_angstrom": {"F284": 1.579, "O266": 1.606, "O251": 1.63, "N188": 1.699}, "bond_angles_degrees": [104.7, 106.0, 106.1, 110.4, 114.5, 114.7], "iao_charge": 1.79, "iao_charge_in_the_clean_stack": 1.74}, {"atom": "Si175", "bonds_angstrom": {"C160": 1.869, "C159": 1.881, "C157": 1.896}, "bond_angles_degrees": [106.6, 112.6, 112.7], "iao_charge": 0.75, "iao_charge_in_the_clean_stack": 1.27}], "distances_across_the_defect_angstrom": {"Si199–Si175": 3.71}, "new_bonds_angstrom": {"Si199–F284": 1.58}, "largest_move_of_a_host_atom_angstrom": {"within 5 Å": 1.04, "beyond": 0.08}, "hirshfeld_spins": {"Si175": 0.58}, "hyperfine_couplings_MHz": [{"atom": "Si175", "isotope": "Si-29", "isotropic": -580.7, "principal_values": [-723.0, -510.0, -509.3]}, {"atom": "Si145", "isotope": "Si-29", "isotropic": -33.5, "principal_values": [-39.6, -30.9, -30.1]}, {"atom": "C160", "isotope": "C-13", "isotropic": 24.0, "principal_values": [19.2, 19.4, 33.3]}, {"atom": "C157", "isotope": "C-13", "isotropic": 21.5, "principal_values": [16.0, 16.2, 32.2]}], "localised_orbitals": [{"eV": 0.97, "spin": "up", "filling": 1.0, "share_on_the_near_atoms": 0.79, "largest_shares": {"Si175": 0.51}}, {"eV": 3.28, "spin": "down", "filling": 0.0, "share_on_the_near_atoms": 0.61, "largest_shares": {"Si175": 0.4}}], "included_correction_for_periodic_images_eV": 0.0}, {"charge": "−1", "net_spin_moment_mu_B": 0, "atoms": [{"atom": "F284", "bonds_angstrom": {"Si199": 1.667}, "iao_charge": -0.6}, {"atom": "Si199", "bonds_angstrom": {"O266": 1.652, "F284": 1.667, "O251": 1.703, "N188": 1.965, "Si175": 2.427}, "iao_charge": 1.44, "iao_charge_in_the_clean_stack": 1.74}, {"atom": "Si175", "bonds_angstrom": {"C157": 1.899, "C159": 1.915, "C160": 1.924, "Si199": 2.427}, "bond_angles_degrees": [93.1, 100.9, 101.7, 108.2, 111.9, 139.0], "iao_charge": 0.64, "iao_charge_in_the_clean_stack": 1.27}], "distances_across_the_defect_angstrom": {"Si199–Si175": 2.43}, "new_bonds_angstrom": {"Si175–Si199": 2.43, "Si199–F284": 1.67}, "largest_move_of_a_host_atom_angstrom": {"within 5 Å": 0.43, "beyond": 0.1}, "localised_orbitals": [{"eV": 0.85, "spin": "both", "filling": 1.0, "share_on_the_near_atoms": 0.85, "largest_shares": {"Si175": 0.26, "Si199": 0.15, "N188": 0.15, "F284": 0.08}}], "included_correction_for_periodic_images_eV": 0.12}], "higher_forms_with_the_passivant": {"charge +1": {"r²SCAN": [{"eV_higher": 0.67, "net_spin_moment_mu_B": 0, "new_bonds_angstrom": {"Si199–F284": 1.58}}]}, "charge 0": {"r²SCAN": [{"eV_higher": 0.2, "net_spin_moment_mu_B": 1, "new_bonds_angstrom": {"Si175–F284": 1.6}}, {"eV_higher": 0.59, "net_spin_moment_mu_B": 1, "new_bonds_angstrom": {"Si199–F284": 1.63}}, {"eV_higher": 1.1, "net_spin_moment_mu_B": 1, "new_bonds_angstrom": {"Si175–F284": 1.66}}]}, "charge −1": {"r²SCAN": [{"eV_higher": 0.03, "net_spin_moment_mu_B": 0, "new_bonds_angstrom": {"Si175–Si199": 2.43, "Si199–F284": 1.67}}, {"eV_higher": 0.57, "net_spin_moment_mu_B": 0, "new_bonds_angstrom": {"Si175–F284": 1.59}}, {"eV_higher": 0.62, "net_spin_moment_mu_B": 0, "new_bonds_angstrom": {"Si175–Si199": 2.4, "Si175–F284": 1.72}}, {"eV_higher": 0.73, "net_spin_moment_mu_B": 0, "new_bonds_angstrom": {"Si199–F284": 1.6}}]}}, "run_times": ["r²SCAN relaxation in our DFT code, 43 runs (282 to 284 atoms): 42 to 1,219 s each on 16 vCPUs (AMD EPYC, AMD EPYC 9755, AMD EPYC 9R45, Intel Xeon, Intel Xeon 6975P-C, Intel Xeon Platinum 8259CL, Intel Xeon Platinum 8488C).", "search of the defect's forms with the learned potential PET-MAD, 6 runs (282 to 284 atoms): 252 to 752 s each on 16 vCPUs (Intel Xeon).", "r²SCAN single point with a search for lower states in our DFT code, 8 runs (282 to 284 atoms): 93 to 289 s each on 16 vCPUs (AMD EPYC, AMD EPYC 9755, Intel Xeon, Intel Xeon 6975P-C).", "r²SCAN rough single points on the proposed forms in our DFT code, 12 runs (282 to 284 atoms): 47 to 201 s each on 16 vCPUs (AMD EPYC, AMD EPYC 9755, AMD EPYC 9R45, Intel Xeon, Intel Xeon 6975P-C).", "relaxations with a learned potential, and not DFT, 14 runs (282 to 284 atoms): 7 to 21 s each on one shared H100.", "HSE06 relaxation in our DFT code, 9 runs (282 to 284 atoms): 179 to 981 s each on 16 vCPUs (AMD EPYC, Intel Xeon).", "HSE06 single point with a search for lower states in our DFT code (283 atoms): 34 s on one H100.", "HSE06 single point with a search for lower states in our DFT code, 7 runs (282 to 284 atoms): 439 to 949 s each on 32 vCPUs (AMD EPYC, Intel Xeon).", "HISS single point with a search for lower states in our DFT code, 4 runs (282 to 283 atoms): 47 to 61 s each on one H200.", "TASK single point with a search for lower states in our DFT code, 7 runs (282 to 283 atoms): 86 to 206 s each on 16 vCPUs (AMD EPYC).", "HISS single point with a search for lower states in our DFT code, 3 runs (283 atoms): 590 to 659 s each on 32 vCPUs (AMD EPYC, Intel Xeon)."]}